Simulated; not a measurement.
{"formula": "C10H12Cl2CuN4O2", "space_group": "P-1", "property": "relaxed structure and formation energy", "method": {"name": "r²SCAN+rVV10", "program": "dft", "known_error": "On molecular and organic crystals with hydrogen in our tests, none with a Hubbard U, it put 14 formation energies 0.1 eV per atom below their measured enthalpies, and made volumes 5% too small, on average. Its competing phases and elements may have used any of our builds. Put on one zero, their energies agreed within 0.13 meV per atom in nine of ten, but about one magnetic run in fifty ended in another state."}, "notes": ["The hull is built from a list of measured and predicted phases of these elements, in the same method. Most of those were relaxed by a learned potential and then loosely by DFT, which in a few left the potential's cell as it was.", "In our tests the cohesive energies of 22 transition metals missed by 0.4 eV per atom on average, and a compound carries its elements' errors in proportion.", "The formation energy leaves out zero-point energy, which matters with so much hydrogen.", "The cohesive energy is relative to free atoms, and not to free molecules.", "An organic compound can lie far above the hull and still keep, since its bonds change only over high barriers.", "The groups are judged by their atoms' distances, and leave out bonds to metals.", "A label such as C1 counts that element's sites, in the structure's order.", "The formation energy is relative to fcc Cu, graphite, O₂ molecules, N₂ molecules, H₂ molecules and Cl₂ molecules.", "Our list of phases has no other structure of this formula, so none was compared.", "r²SCAN binds monovalent Cu in halides too weakly against divalent Cu and the metal, by 0.3 to 0.5 eV for each Cu atom in our tests against measurement. So it makes the real CuCl, CuBr and CuI unstable, and halides with less Cu too stable.", "Its gap is called direct or indirect in the zone of the magnetic cell, which is twice as large as the crystal's primitive cell and folds its bands.", "Without a U, the gap in r²SCAN+rVV10 of a compound with moments on an open d shell can be several times too narrow.", "r²SCAN+rVV10 can choose the wrong magnetic order, or give one to a crystal that really has none."], "values": {"formation_energy_eV_per_atom": -0.212, "energy_above_hull_meV_per_atom": 283, "cohesive_energy_eV_per_atom": 4.62, "band_gap_eV": 1.48, "gap_is_direct": false, "least_direct_gap_eV": 1.52, "density_g_per_cm3": 1.93, "volume_Å3_per_atom": 9.85, "magnetic_order": "antiferromagnetic", "kind_of_order_is_decided_in_this_method": true, "net_moment_μB_per_formula_unit": 0.0, "covalent_groups_of_non_metals_per_formula_unit": {"C5H6N2O": 2}, "dimensions_of_bonding": 0, "is_polar": false, "nearest_neighbours_Å": {"C–H": 1.08, "C–N": 1.32, "C–O": 1.33, "Cu–N": 2.0, "Cu–Cl": 2.28}, "neighbours": {"Cu": "2 N at 2.00 Å (180° apart) and 4 Cl (2 at 2.28 and 2 at 3.00 Å)", "C1, C2 and C3": "1 H at 1.08 Å, 1 N at 1.32 to 1.34 Å and 1 C at 1.38 to 1.40 Å (N–C–C 120 to 123°)", "C4": "1 N at 1.32 Å, 1 O at 1.33 Å and 1 C at 1.40 Å", "C5": "3 H at 1.09 Å and 1 O at 1.44 Å", "O": "2 C at 1.33 and 1.44 Å (117° apart)", "N1": "2 C at 1.32 and 1.34 Å (119° apart) and 1 Cu at 2.00 Å", "N2": "2 C at 1.32 and 1.34 Å (116° apart)", "H1, H2, H3, H4, H5 and H6": "1 C at 1.08 to 1.09 Å", "Cl": "2 Cu at 2.28 and 3.00 Å (88° apart)"}, "shortest_distances_of_other_pairs_Å": {"Cu–C": 2.89, "Cu–Cu": 3.72}, "lowest_mixture_of_other_formulas": [{"formula": "NH4Cl", "space_group": "P-43m", "share_of_atoms": 0.387, "formation_energy_eV_per_atom": -0.706, "structure_is_from": "the Materials Project"}, {"formula": "C", "share_of_atoms": 0.298}, {"formula": "NH4HCO3", "space_group": "Pccn", "share_of_atoms": 0.161, "formation_energy_eV_per_atom": -0.965, "structure_is_from": "the Materials Project"}, {"formula": "NH4CH2O2N", "space_group": "Ibam", "share_of_atoms": 0.089, "formation_energy_eV_per_atom": -0.731, "structure_is_from": "the Materials Project"}, {"formula": "N2", "space_group": "P4_2/mnm", "share_of_atoms": 0.032, "formation_energy_eV_per_atom": -0.047, "structure_is_from": "the Materials Project"}, {"formula": "Cu", "share_of_atoms": 0.032}], "energy_above_that_mixture_meV_per_atom": 283}, "measured": ["Measured at 123 K: a = 3.784 Å, b = 7.420 Å, c = 11.566 Å, α = 89.80°, β = 88.86° and γ = 83.32° (Herringer et al., Dalton transactions, 2010; COD 7024932). The relaxed volume is 5.3% smaller. In the measured cell, the relaxed fractional coordinates put every atom but H within 0.09 Å of its measured place, and every H within 0.23 Å. A measured place of H is often rough, above all where it was found with X-rays, which hardly see H and put it too near the atom that it is bonded to.", "Measured: volume 10.40 Å³/atom (123 K, diffraction)."], "structure": {"cell": {"a": 3.72, "b": 7.256, "c": 11.428, "alpha": 89.6, "beta": 88.26, "gamma": 82.18}, "sites": [["Cu", "1a", 0, 0, 0], ["C", "2i", 0.0173, 0.4428, 0.7569], ["C", "2i", 0.0454, 0.3368, 0.858], ["C", "2i", 0.1332, 0.9065, 0.2427], ["C", "2i", 0.1689, 0.7931, 0.3428], ["C", "2i", 0.3068, 0.7582, 0.5427], ["O", "2i", 0.2868, 0.869, 0.4378], ["N", "2i", 0.0296, 0.8392, 0.1436], ["N", "2i", 0.0907, 0.6205, 0.3441], ["H", "2i", 0.0849, 0.5835, 0.7587], ["H", "2i", 0.0462, 0.7114, 0.5631], ["H", "2i", 0.1339, 0.3881, 0.9393], ["H", "2i", 0.1934, 0.0482, 0.2427], ["H", "2i", 0.3796, 0.8496, 0.6104], ["H", "2i", 0.4864, 0.3627, 0.4677], ["Cl", "2i", 0.4278, 0.7899, 0.9083]], "relaxed_in": "r²SCAN+rVV10", "before_relaxation": {"source": "a measured one from the Crystallography Open Database", "space_group": "P-1", "cell": {"a": 3.784, "b": 7.42, "c": 11.566, "alpha": 89.8, "beta": 88.86, "gamma": 83.32}, "sites": [["Cu", "1a", 0, 0, 0], ["C", "2i", 0.0079, 0.441, 0.7622], ["C", "2i", 0.0449, 0.3355, 0.8615], ["C", "2i", 0.1328, 0.9027, 0.241], ["C", "2i", 0.1691, 0.7892, 0.34], ["C", "2i", 0.3178, 0.7545, 0.5377], ["O", "2i", 0.2845, 0.8648, 0.4338], ["N", "2i", 0.0277, 0.8383, 0.1425], ["N", "2i", 0.0974, 0.6176, 0.339], ["H", "2i", 0.06, 0.5602, 0.7665], ["H", "2i", 0.0974, 0.7061, 0.5537], ["H", "2i", 0.1186, 0.3838, 0.9298], ["H", "2i", 0.1827, 0.0222, 0.2454], ["H", "2i", 0.3735, 0.8277, 0.6016], ["H", "2i", 0.4954, 0.3434, 0.4736], ["Cl", "2i", 0.4215, 0.8008, 0.9094]]}}, "notes_on_the_results": {"notes": ["DFT reaches this structure both by itself and after a learned potential has taken the relaxation's first steps. No distortion of lower symmetry was looked for, except any that an order of spins or orbitals brings, so the crystal may be unstable against one.", "Its volume ends 5% smaller than in the measured structure from which it began. The calculation leaves out thermal and zero-point expansion.", "Through its 2 N and 4 Cl, Cu shares edges with 2 Cu. That count leaves out C and O.", "The strongest bonds, judged by their lengths, form separate CuC₁₀O₂N₄H₁₂Cl₂ groups, and the shortest contact between those is H–H at 2.15 Å. Between atoms other than H it is O–O at 2.99 Å."]}, "run_times": {"relaxation_and_ground_state": ["The learned potential PET-MAD, first guess at the structure, which DFT may not use (31 atoms): 27 s on 4 vCPUs (AMD EPYC).", "r²SCAN+rVV10 single point, 17 runs (spin-polarised): from 7 s (31 atoms, 20 k-points, light settings) to 26 s (124 atoms, 8 k-points, light settings) on 16 vCPUs (AMD EPYC), summing to 2.9 min.", "r²SCAN+rVV10 single point (31 atoms, 20 k-points, light settings): 6 s on 4 vCPUs (AMD EPYC).", "r²SCAN+rVV10 relaxation, 4 runs (spin-polarised): from 25 s (31 atoms, 20 k-points, 12 steps) to 45 s (62 atoms, 64 k-points, 2 steps) on 16 vCPUs (AMD EPYC), summing to 2.5 min.", "r²SCAN+rVV10 single point with band energies, 2 runs (62 atoms, 64 k-points, spin-polarised): 46 s (bands at 38 k-points) and 69 s (bands at 94 k-points) on 16 vCPUs (AMD EPYC).", "Together these used 2.0 vCPU-hours."]}}